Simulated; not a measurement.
{"formula": "CaAg2Sn", "space_group": "Fm-3m", "property": "orbital make-up of the electronic states", "method": {"name": "r²SCAN, with Löwdin's projections of the states", "program": "our DFT code", "known_error": "In our tests on 61 crystals, our DFT code and VASP agreed within 0.05 eV on a centre and 1 point on a share nine times in ten, but another choice of orbitals often changes a share by 10 to 60% of itself, and typically moves a centre by 0.1 eV, or by 0.3 for an early metal's d and 0.7 for a metal's p."}, "notes": ["Our DFT code projects the states on free atoms' orbitals, made orthogonal by Löwdin's method, and our own script averages over energy, so counts and shares are approximate.", "A shell's centre is the mean energy of the middle 80% of its filled states, over all its element's atoms, and its marks are the means around their 10% and 90% points. Its count includes its share of the bonds, so a formally empty shell has one too.", "Energies are from the Fermi level, and states are counted down to −12 eV, or −17 for Sn 5s and Sn 5p. A shell may have gaps between its marks, so its centre is a mean and needn't be a level. Weight in a distant band can pull a mark far out, and the centre too.", "Densities of states are of both spins, and are converged to about 5%, except beside narrow peaks and in dips. Those at the Fermi level are averaged over about 0.1 eV, so beside a steep edge they take in its tail.", "The rest of the states lies in shells that aren't named, such as most elements' outer s, or in no orbital, as between the atoms. Most metals' empty p shells aren't projected on, so their neighbours' counts and shares take in part of that weight.", "The empty d shell of Ca is projected on for the shares, and not for the counts.", "The d shell of Ca is wide enough to take in part of the neighbours' states, so its weight at the Fermi level can be too high.", "These states are calculated without spin–orbit coupling, which would split Sn 5p."], "values": {"filled_shells": {"Ag 4d": {"electrons_per_atom": 9.9, "centre_eV": -5.21, "lower_mark_eV": -5.7, "upper_mark_eV": -4.5}, "Sn 5s": {"electrons_per_atom": 1.6, "centre_eV": -7.55, "lower_mark_eV": -8.8, "upper_mark_eV": -2.7}, "Sn 5p": {"electrons_per_atom": 3.8, "centre_eV": -2.58, "lower_mark_eV": -5.7, "upper_mark_eV": -0.6}}, "states_at_the_fermi_level_per_eV_per_atom": 0.21, "mean_states_per_eV_per_atom_in_ranges_from_the_fermi_level": {"−1.5 to 0 eV": 0.35, "−0.3 to 0 eV": 0.22, "0 to 0.3 eV": 0.2, "0 to 1.5 eV": 0.29}, "shares_at_the_fermi_level_percent": {"Ca 3d": 34, "Sn 5p": 33, "Ag 4d": 7, "Sn 5s": 2, "the rest": 23}, "states_at_the_fermi_level_per_eV_per_atom_of_its_element": {"Ca 3d": 0.29, "Ag 4d": 0.029, "Sn 5s": 0.019, "Sn 5p": 0.28}}, "structure": {"cell": {"a": 7.005}, "sites": [["Ca", "4a", 0, 0, 0], ["Ag", "8c", 0.25, 0.25, 0.25], ["Sn", "4b", 0.5, 0.5, 0.5]], "relaxed_in": "r²SCAN", "starting_structure": "a calculated one from the Open Quantum Materials Database"}, "ground_state": {"method": "r²SCAN", "program": "our DFT code", "energy_above_hull_meV_per_atom": 89, "magnetic_order": "none"}, "notes_on_the_results": {"notes": ["Within 1.5 eV of the Fermi level the density of states, per eV and atom and averaged over about 0.1 eV, is highest (0.42) at the upper end of that range. Within 1.5 eV of the Fermi level it is lowest (0.19) at +0.30 eV."]}, "run_times": {"this_property": ["Our DFT code, r²SCAN single point with density of states, 2 runs (4 atoms, 9×9×9 k-mesh, 16×16×16 k-mesh for the density of states): 9 to 11 s each on 4 vCPUs (AMD EPYC).", "Of these, the runs added for the analysis of the shells (methods run: r²SCAN) used 44 vCPU-seconds.", "Of these, the runs added for the analysis of the Fermi level (methods run: r²SCAN) used 36 vCPU-seconds.", "A calculation may also rest on runs that weren't added for it."]}}